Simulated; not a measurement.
{"material": "amorphous Si₅₃Mg₄₇ oxide", "nominal_atomic_percent": {"Mg": 18.58, "O": 60.47, "Si": 20.95}, "how_its_cells_were_made": "The learned potential PET-MAD-S 1.6 cooled 6 melts of about 100 atoms (starting temperature 3400 to 4000 K) at 75 to 88 K/ps, with its pressure corrected to DFT's, to 45% of their starting temperature, and then to 300 K in a few ps. VASP, in r²SCAN+rVV10 without spin, then relaxed each glass's atoms and volume at 0 K. Springs kept the hot anions from pairing. So fast a quench leaves more disorder than a real glass has, and the composition may really crystallise or unmix.", "cell": "Number 3 of 6. One cell's values scatter about the glass's.", "atoms_in_the_cell": {"Mg": 19, "O": 61, "Si": 21}, "structure": {"method": "A learned potential's quench, last relaxed in r²SCAN+rVV10 by our DFT code.", "cubic_cell_side_angstrom": 10.858, "positions_angstrom": {"Mg": [[9.49, 10.51, 10.66], [8.25, 6.33, 9.77], [7.45, 1.0, 8.42], [8.77, 0.67, 3.68], [5.38, 3.05, 10.74], [9.25, 6.91, 6.9], [9.77, 4.44, 7.27], [7.47, 4.48, 1.55], [1.98, 3.35, 3.34], [9.39, 9.57, 7.69], [4.74, 0.77, 7.38], [6.77, 4.3, 8.38], [5.77, 6.77, 0.52], [0.68, 10.08, 2.13], [9.45, 3.38, 4.46], [2.85, 9.01, 0.38], [5.82, 1.13, 2.11], [2.48, 0.48, 5.72], [9.16, 7.36, 1.3]], "O": [[9.95, 7.06, 10.41], [9.31, 5.56, 5.44], [6.26, 8.31, 2.05], [2.49, 10.71, 1.59], [8.37, 1.11, 10.13], [8.31, 5.44, 8.05], [3.66, 7.19, 0.93], [10.52, 0.53, 1.13], [6.59, 0.44, 6.73], [4.91, 3.72, 3.8], [6.34, 7.18, 9.52], [10.12, 2.07, 3.17], [2.38, 3.38, 8.72], [2.76, 4.97, 10.68], [10.38, 9.43, 9.33], [3.74, 7.8, 5.2], [2.83, 1.08, 7.58], [0.42, 1.71, 8.35], [7.45, 3.68, 10.16], [7.87, 2.01, 4.83], [5.9, 8.8, 4.62], [2.88, 5.8, 8.14], [9.16, 0.57, 7.43], [1.19, 6.2, 1.63], [7.7, 6.23, 0.83], [0.81, 8.77, 0.69], [1.74, 7.73, 6.78], [7.72, 7.18, 3.98], [4.08, 10.25, 6.09], [8.08, 8.18, 7.81], [1.49, 6.91, 4.19], [1.62, 9.42, 4.83], [4.06, 9.75, 9.98], [8.47, 9.18, 0.87], [10.22, 2.85, 6.26], [10.11, 8.78, 6.07], [5.48, 8.26, 7.19], [4.11, 1.98, 1.05], [5.3, 6.33, 3.43], [5.49, 4.76, 1.34], [9.97, 6.67, 3.04], [8.28, 4.6, 3.3], [5.25, 2.41, 5.96], [9.66, 2.98, 0.71], [2.85, 2.24, 4.69], [0.13, 5.95, 7.69], [3.17, 4.97, 2.45], [7.12, 2.41, 1.34], [1.49, 7.59, 9.36], [6.6, 9.8, 9.08], [0.49, 4.5, 3.65], [7.35, 10.7, 2.76], [10.26, 10.14, 3.72], [4.87, 4.26, 9.21], [0.4, 0.4, 5.95], [2.16, 1.24, 10.22], [5.49, 1.19, 9.37], [4.96, 1.04, 3.74], [1.45, 2.35, 1.66], [7.38, 2.79, 7.36], [6.05, 10.51, 0.67]], "Si": [[0.63, 6.01, 3.16], [4.78, 4.93, 2.78], [2.65, 1.31, 0.91], [6.57, 8.3, 8.38], [4.47, 2.3, 4.51], [6.23, 7.65, 3.57], [3.29, 4.62, 9.16], [2.0, 1.82, 8.72], [6.87, 1.9, 6.09], [8.76, 5.95, 3.99], [4.81, 8.87, 5.83], [10.42, 1.44, 7.0], [0.2, 8.19, 10.15], [2.15, 7.9, 5.26], [10.63, 2.04, 1.65], [7.12, 9.66, 1.6], [8.19, 2.47, 0.09], [5.42, 10.54, 10.0], [1.52, 6.68, 7.99], [2.7, 5.91, 1.11], [0.03, 9.82, 5.15]]}}, "density": {"method": "The volume that VASP's r²SCAN+rVV10 gave after the learned potential's quench.", "known_error": "It was 4% from the measured density (root mean square) in 45 oxide glasses and dense films.", "g_per_cm3": 2.63}, "thermal_conductivity": {"method": "Calculated by the harmonic theory of Allen and Feldman, in r²SCAN+rVV10 without spin, by our plane-wave PAW DFT code. That relaxed the cell's atoms again at its volume, to 0.003 eV/Å, and found its force constants by perturbation theory, at 500 eV and Γ. They were interpolated to 4×4×4 wavevectors, with the long-ranged forces of the Born charges. A mode's diffusivity sums its couplings to the others by the heat flux, and we gave that sum's delta function a Gaussian's standard deviation of 1.4 meV, which is four spacings of the lower half of the modes. The modes have Bose–Einstein statistics, and the structure is frozen at every temperature. Anharmonicity, the long free paths of sound waves, any electrons' heat and a film's interfaces are left out.", "known_error": "It usually reads low, and it failed its check on films. For about 55 bulk oxide glasses at room temperature, it gave a median 0.8 of the measured value, and 0.65 to 1.1 for eight in ten. About a quarter of those were measured as diffusivities, which we multiplied by our own heat capacities. For 19 oxide and nitride films the median was 0.8 too, but that range was 0.5 to 1.6, and it predicted the changes between one laboratory's films no better than assuming none. In–Zn and In–Ga–Zn oxides read 0.45 to 0.75, and no oxide of Hf or Zr could be checked. Other temperatures are nearly unchecked, and the cold values can be much lower still, as Si₃N₄'s was at 100 K.", "at_300_k_w_per_m_k": 1.07, "along_x_y_and_z_at_300_k_w_per_m_k": [1.09, 1.01, 1.1], "by_temperature_w_per_m_k": {"100 K": 0.505, "150 K": 0.728, "200 K": 0.882, "250 K": 0.99, "300 K": 1.07, "400 K": 1.17, "500 K": 1.23, "600 K": 1.27}}, "dielectric_response": {"method": "Perturbation theory in r²SCAN+rVV10 by our DFT code, on a shifted 2×2×2 mesh, with the ions' part from the harmonic modes at Γ. One soft mode can dominate that part in a cell.", "known_error": "These weren't themselves checked against measurements. In 356 oxide cells both constants were a median 2% above those of a method in VASP, whose static constant erred by about 25% against measured oxides. That one was 1.6 to 1.8 times too high for five of nine films with much La or Zr, and only 0.4 to 0.6 of the four highest measured constants, those of Nb₂O₅, SrTa₂O₆, LaLuO₃ and a bismuth borate.", "electronic_dielectric_constant": 2.46, "static_dielectric_constant": 6.44, "mean_born_charges_e": {"Mg": 1.99, "O": -1.69, "Si": 3.09}}, "run_times": ["r²SCAN+rVV10 relaxation, perturbation theory with a field and Allen–Feldman sums in our DFT code (101 atoms): 371 s on 16 vCPUs (AMD EPYC)."]}